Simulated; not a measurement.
{"formula": "HfIrAl", "space_group": "P-62m", "property": "Bader charges", "method": {"name": "r²SCAN, with Bader's analysis of the density", "program": "our DFT code", "known_error": "In our tests on over 100 crystals, our DFT code's and VASP's mean charges of an element differed by 0.01 e in the median, and by about 0.3 e at most, in perchlorates, where our DFT code's match a calculation with all the electrons."}, "notes": ["Sites are numbered by element in the order of the structure's list, and are given only where an element's atoms differ by 0.05 e or more.", "A Bader charge is not an oxidation state: in a salt it's usually smaller, and in an alloy it also counts how the atoms share the space.", "Our own script averages the atoms' charges, and gives any maximum of the density on a bond between two like atoms of a non-metal or metalloid to those atoms.", "Electrons between the atoms, as in an electride, count as an atom's unless the density has a maximum there.", "The values leave out spin–orbit coupling."], "caution": "The crystal's structure or ground state is in some doubt; see the notes after the results.", "structure": {"cell": {"a": 7.129, "c": 3.478}, "sites": [["Hf", "3f", 0.4023, 0, 0], ["Ir", "1a", 0, 0, 0], ["Ir", "2d", "1/3", "2/3", 0.5], ["Al", "3g", 0.7406, 0, 0.5]], "relaxed_in": "r²SCAN", "starting_structure": "a calculated one from the Open Quantum Materials Database"}, "values": {"mean_charges_e": {"Hf": 1.72, "Ir": -3.44, "Al": 1.71}, "charges_of_unlike_sites_e": {"Ir1": -3.9, "Ir2": -3.21}, "mean_basin_volumes_Å3": {"Hf": 13.3, "Ir": 30.3, "Al": 7.4}}, "ground_state": {"method": "r²SCAN", "program": "our DFT code", "energy_above_hull_meV_per_atom": 19, "magnetic_order": "none"}, "notes_on_the_results": {"notes": ["The remaining notes are on the crystal's structure and ground state.", "The crystal lies 19 meV per atom above another structure of this formula, one from OQMD in space group Pnma."]}, "run_times": {"this_property": ["Our DFT code, r²SCAN single point with Bader charges (9 atoms, 686 k-points): 52 s on 4 vCPUs (Intel Xeon)."]}}